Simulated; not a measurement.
{"step": "AlH3(N(CH3)3)* → AlH2(N(CH3)3)* + H*", "covered_by": "(EtCp)*, 5 in the cell, or 3.0 a nm²", "abbreviations": {"EtCp": "ethylcyclopentadienyl, C7H9"}, "face": "NiAl(110)", "about": "Part of a network of reactions for the thermal atomic layer deposition of NiAl on itself. The slab was cut from the crystal at rev-vdW-DF2's lattice (a = 2.881 Å), and is 6.2 Å thick, with its lowest 50% of atoms held and Al and Ni outermost. In rev-vdW-DF2 it had the lowest surface energy of 8 endings of 5 low-index faces that aren't polar, each in its smallest cell, at chemical potentials midway between those of the film's equilibria with its two neighbouring solids. In rev-vdW-DF2's tests of this slab with Cl, CO and an adatom, a finer k-mesh than the energies' moved an energy of adsorption by up to 0.02 eV (1.2%), a wider cell (where the site was the same) by 0.01 eV (1.1%), and more held layers by 0.04 eV (2.9%), where the percentages are of those energies' mean size.", "method": "Plane-wave PAW DFT in our DFT code. rev-vdW-DF2 made the structures and vibrations, from starts that learned potentials proposed, and r²SCAN+rVV10, optB88-vdW and RPBE are single points on those structures. optB88-vdW is close kin to rev-vdW-DF2, so their agreement shows little. RPBE has no dispersion, so it binds large fragments too weakly, to the slab and to each other. A star marks what is adsorbed. Energies are electronic, with no zero-point energy unless they say so. PET-MAD ran with D3 dispersion. The slab is Al56Ni56, with its lowest 56 atoms held, in a cell of 1.64 nm² by 27.5 Å, with a dipole correction. Its k-mesh is 2×2 shifted for structures and 3×3 for energies, which are extrapolated from a Gaussian smearing of 0.2 eV. Each energy had a search for lower electronic states. rev-vdW-DF2's also tested for a magnet, and the other methods have spin only where it found one. In a bond or a structure the slab's atoms are marked (s) and the layer's (l), and z is from the slab's highest atom under the layer alone. Atoms count as bonded within 1.22 times the sum of their covalent radii plus 0.1 Å, and hollows of different stacking aren't told apart. Wavenumbers are with the slab held still, so by the reduced mass the stretch of a bond to one of its atoms is too low, by up to about half where that atom is much the lighter. The layer is held still too, so the stretch of a heavy atom's bond to one of its light atoms can be several times too low. The layer's copies are spectators, and whatever the equation names is added to them. Every structure has that same count, which stay whole on the slab but are arranged anew, and its energy is taken against the layer alone, as its own search arranged it, which needn't be the lowest way. What is added can squeeze the spectators into the rest of a small cell, which can cost more than on a wide face at this coverage. Only a metal atom that is added, bare or in a complex, may bond to spectators, and not if one of its ligands is their like. Any other bond to one counts as another species, and so as another step. Whether such a layer would form, or last at a process's temperature, isn't tested here. Each reactant and product is at its lowest found, in a cell of its own with the whole layer. But AlH3(N(CH3)3)* was sought by landing the free molecule, so a lower form may lie behind a barrier. A path may pass through such a form, and the values still count from the given one.", "the_layer_alone_in_rev-vdW-DF2": {"copies_by_their_bonds": {"C to 1 Al; C to 1 Al and 1 Ni; C to 1 Ni (×3)": 1, "C to 1 Al; C to 1 Ni": 1, "C to 1 Al": 1, "C to 1 Al; C to 1 Al and 1 Ni (×2); C to 1 Ni (×2)": 1, "C to 1 Al (×2); C to 1 Ni": 1}}, "search": "The learned potential PET-MAD began 18 scans and 40 guesses with the bonds half made, tried tops in 64 further arrangements of the spectators, and refined the lowest. DFT tried 3 of its lowest paths, and a lower one may exist. Moves between sites, of the spectators too, are taken to be faster than the step.", "known_errors": ["Against 15 barriers of small molecules on Ru, Rh, Ir and NiAl, derived from measurements (three are those of functionals that match molecular beams, one of them RPBE), the mean absolute error was 0.41 eV (46% of the mean size) in rev-vdW-DF2, 0.50 (55%) in r²SCAN+rVV10, 0.35 (39%) in optB88-vdW and 0.16 (18%) in RPBE. On average rev-vdW-DF2 put the 7 from the gas 0.56 eV (77%) too low, the 5 splittings on the surface 0.29 eV (31%) too low and the 3 recombinations 0.28 eV (22%) too high. In rev-vdW-DF2, 29 differences between them of over 0.2 eV (0.87 on average) were 58% off, and 86% had the right sign. So rev-vdW-DF2 missed our pass mark (0.2 eV and 25%, with differences under 50% off and 85% right in sign). RPBE met it. Trends between faces are barely tested. No measured case had a halogen, a precursor or a large ligand, or was on Mo or a silicide.", "In all 26 whole reactions that were checked against tabulated enthalpies (of metal halides, carbonyls and RuO₄), all four methods put the way from the gaseous precursor to the film too far uphill, by a mean 1.6 to 1.9 eV a molecule (47% to 57% of the mean size). Their spread doesn't show this error, and how it's shared among the steps is unknown.", "That check is of clean faces. Among spectators only two values were checked, water's binding among O on Ru and CO's barrier to burning among O on Rh (with 0.44 of a layer, against the measured 0.5), and the mean absolute error was 0.18 eV (20% of the mean size) in rev-vdW-DF2, 0.33 (37%) in r²SCAN+rVV10, 0.18 (21%) in optB88-vdW and 0.27 (30%) in RPBE. These are too few for a pass.", "A lower arrangement may exist. A fragment that is no step's reactant has seldom had such a start.", "Of 161 random states and tops on covered faces, a search twice as long from another seed found one lower by over 0.1 eV for 29 (18%), by 1.12 eV at most, and only a higher one for 25. It found one for 1 of the 2 that had none.", "In 14 random cases with no spin in the narrower cells, VASP's r²SCAN+rVV10 gave the saddles' heights over their two ends within 0.008 eV of this program's on average (1.0% of their mean size), and 0.04 eV at worst."], "outcome": "The top is a saddle that was converged on DFT's forces, with a negative curvature along its mode. DFT relaxations from its two sides gave the structures before and after it. Those could stop at 0.05 eV/Å, so either may be a shelf and no true minimum.", "top_above_the_reactants_eV": {"covered": {"rev-vdW-DF2": 0.14, "r²SCAN+rVV10": 0.18, "optB88-vdW": 0.12}, "clean": {"rev-vdW-DF2": 0.1, "r²SCAN+rVV10": 0.09, "optB88-vdW": 0.12, "RPBE": 0.1}}, "top_above_the_free_molecule_eV": {"covered": {"rev-vdW-DF2": -0.99, "r²SCAN+rVV10": -1.25, "optB88-vdW": -1.04, "RPBE": -0.04, "range": "1.21 eV, 146% of their mean size (0.26 eV without RPBE)", "signs": "agree"}, "clean": {"rev-vdW-DF2": -1.85, "r²SCAN+rVV10": -2.26, "optB88-vdW": -1.71, "RPBE": -0.95}}, "rise_of_the_top_from_the_clean_face_eV": {"rev-vdW-DF2": 0.86, "r²SCAN+rVV10": 1.0, "optB88-vdW": 0.68, "RPBE": 0.92, "range": "0.32 eV, 37% of their mean size (0.32 eV without RPBE)", "signs": "agree"}, "rates": {"about": "By transition-state theory, at kT/h over the highest in free energy of the top and the two sides, with no tunnelling, diffusion or count of equivalent paths. Where two fragments meet, a constant is per site, and is to be multiplied by both coverages. The adsorbate's atoms vibrate harmonically on a rigid slab, with imaginary modes and those under 50 cm⁻¹ raised to that, which understates the entropy of what is loosely bound. They leave out the layer's own vibrations and the entropy of its arrangements. The products apart have no energy here, so no rise to them is counted.", "°C": [200, 300, 400], "forward": {"rev-vdW-DF2_zero_point_change_to_the_top_eV": -0.05, "rev-vdW-DF2_prefactor_over_the_top_at_300_°C_per_s": "9.5e+12", "log10_rate_constant_per_s": {"rev-vdW-DF2": [12.0, 12.2, 12.3], "r²SCAN+rVV10": [11.6, 11.9, 12.1], "optB88-vdW": [12.2, 12.4, 12.5], "RPBE": [13.0, 13.1, 13.1], "range": [1.4, 1.2, 1.0], "range_without_RPBE": [0.6, 0.5, 0.4]}}, "from_the_gas": {"about": "Of an ideal gas that is trapped at every collision, and then either leaves or takes this step, on 15 sites a nm². It assumes a free way to where the path begins, which may be a ready hole in the layer, so the real chance may be orders of magnitude lower.", "collisions_per_site_and_s_at_10_Pa": [8600.0, 7800.0, 7200.0], "log10_chance_per_collision_if_the_way_in_is_free": {"rev-vdW-DF2": [0.0, 0.0, 0.0], "r²SCAN+rVV10": [0.0, 0.0, 0.0], "optB88-vdW": [0.0, 0.0, 0.0], "RPBE": [-5.5, -5.3, -5.1], "range": [5.5, 5.3, 5.1], "range_without_RPBE": [0.0, 0.0, 0.0]}}}, "in_rev-vdW-DF2": {"apart": {"AlH3(N(CH3)3)*": "Al to 2 Al and 2 Ni; H to 1 Ni (×2)", "H*": "H to 1 Al and 2 Ni"}, "along_the_path": {"before": {"eV_against_the_top_on_the_structures_mesh": -0.17, "parting_Al1–H15_Å": 1.83, "bonded": "Al to 2 Al and 2 Ni; H to 1 Ni (×2)"}, "top": {"eV_against_the_top_on_the_structures_mesh": 0.0, "parting_Al1–H15_Å": 2.67, "bonded": "Al to 2 Al and 2 Ni; H to 1 Al and 1 Ni; H to 1 Ni"}, "after": {"eV_against_the_top_on_the_structures_mesh": -0.07, "parting_Al1–H15_Å": 2.95, "bonded": "Al to 2 Al and 2 Ni; H to 2 Ni; H to 1 Ni"}}, "at_the_top": {"bonds_to_the_slab_Å": {"Al1–Ni(s)": [2.4, 2.41], "Al1–Al(s)": [2.84, 3.08], "H15–Ni(s)": [1.56], "H15–Al(s)": [1.98], "H16–Ni(s)": [1.6]}, "own_bonds_Å": {"Al1–N6": 2.12, "C2–N6": 1.49, "N6–C7": 1.48, "N6–C11": 1.49, "Al1–H16": 1.81, "Al1–H17": 1.61}, "bader_charge_e": 0.33, "bader_charges_e": {"Al1": 2.0, "C2": 0.28, "N6": -1.12, "C7": 0.28, "C11": 0.27}, "work_function_eV": {"the_layer_alone": 3.74, "with_it": 3.45}, "wavenumbers_cm-1": "316i 81 86 103 123 153 166 212 254 256 287 327 340 416 435 490 505 531 596 682 813 978 992 1010 1040 1077 1084 1205 1224 1234 1382 1390 1421 1426 1428 1432 1441 1450 1451 1460 1615 1810 2920 2922 2925 3004 3006 3015 3046 3054 3094", "to_the_nearest_spectators_Å": ["H10–H(l) 1.90", "H9–H(l) 2.09", "H14–H(l) 2.25"], "structure_Å": "Al1 0.00 0.00 1.74; C2 1.19 -0.30 4.38; H3 2.17 -0.14 3.92; H4 0.69 0.66 4.54; H5 1.33 -0.82 5.35; N6 0.35 -1.14 3.49; C7 1.00 -2.46 3.30; H8 0.98 -3.03 4.25; H9 0.48 -3.03 2.52; H10 2.04 -2.29 3.01; C11 -0.97 -1.35 4.15; H12 -0.82 -1.87 5.11; H13 -1.60 -1.98 3.51; H14 -1.44 -0.38 4.32; H15 -1.58 -1.93 0.81; H16 1.70 0.46 1.36; H17 -0.62 1.18 2.64; Al(s) -1.03 1.65 -0.32; Al(s) 1.30 -1.86 -0.34; Ni(s) 1.31 0.60 -0.19; Ni(s) -1.02 -0.91 -0.23; Al(s) -0.95 -3.41 -0.35; H(l) 3.20 -3.54 2.17; H(l) -1.20 -4.22 2.23; H(l) -2.28 1.71 4.51"}}, "notes": ["Some of the clean face's values are from a cell of another width."], "doubts": ["The barrier to getting through the layer from the gas has no estimate here, and may be what limits this step."], "run_times": ["a search for a fragment's layers with the learned potential PET-MAD (256 atoms): 5,318 s on 16 vCPUs (AMD EPYC).", "anneals by molecular dynamics, and relaxations with a learned potential, and not DFT (192 atoms): 163 s on one shared H100.", "relaxations with a learned potential, and not DFT (192 atoms): 3 s on one shared H100.", "rev-vdW-DF2 relaxation of a slab in our DFT code, 4 runs (192 atoms): 376 to 688 s each on 16 vCPUs (AMD EPYC).", "rev-vdW-DF2 single point on a slab in our DFT code, with a search for lower electronic states, 3 runs (192 atoms): 77 to 660 s each on 16 vCPUs (AMD EPYC).", "a search for a fragment's poses with the learned potential PET-MAD (129 atoms): 1,494 s on 16 vCPUs (Intel Xeon).", "a search for a step's saddles with the learned potential PET-MAD, 2 runs (129 to 209 atoms): 908 to 2,558 s each on 16 vCPUs (AMD EPYC).", "a search for a fragment's poses among spectators with the learned potential PET-MAD (209 atoms): 3,310 s on 16 vCPUs (Intel Xeon).", "rev-vdW-DF2 search for a saddle and its ends in our DFT code, with the learned potential PET-MAD choosing the steps (209 atoms): 3,153 s on 16 vCPUs (Intel Xeon).", "r²SCAN+rVV10 single point on a slab in our DFT code, with a search for lower electronic states (192 atoms): 382 s on 16 vCPUs (AMD EPYC).", "optB88-vdW single point on a slab in our DFT code, with a search for lower electronic states (192 atoms): 108 s on 16 vCPUs (AMD EPYC).", "RPBE single point on a slab in our DFT code, with a search for lower electronic states (192 atoms): 93 s on 16 vCPUs (AMD EPYC).", "rev-vdW-DF2 single point on a slab in our DFT code, with a search for lower electronic states (209 atoms): 728 s on 32 vCPUs (Intel Xeon).", "r²SCAN+rVV10 single point on a slab in our DFT code, with a search for lower electronic states (209 atoms): 193 s on 32 vCPUs (AMD EPYC).", "optB88-vdW single point on a slab in our DFT code, with a search for lower electronic states (209 atoms): 90 s on 32 vCPUs (AMD EPYC).", "RPBE single point on a slab in our DFT code, with a search for lower electronic states (209 atoms): 47 s on 32 vCPUs (AMD EPYC).", "rev-vdW-DF2 force constants of an adsorbate by finite differences in our DFT code, 3 runs (209 atoms): 910 to 1,819 s each on 16 vCPUs (AMD EPYC, Intel Xeon)."]}